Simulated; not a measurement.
{"formula": "SnSe", "space_group": "Pnma", "property": "point defect", "of": {"defect": "Li on Sn's site"}, "method": {"name": "HSE06 supercell at one k-point, with the atoms relaxed from where r²SCAN+rVV10 left them after a search in PBEsol, and corrected for its size, with r²SCAN+rVV10's changes of energy in a larger supercell of 96 atoms", "program": "VASP 6.6.1, with our DFT code for the band gap and the permittivities, and pydefect 0.10.1 for the correction", "known_error": "Only two deep acceptors' levels were checked, which were 0.06 and 0.13 eV deeper than measured; those tests had no larger supercell and no relaxation in the hybrid."}, "notes": ["Charges from +1 to −1 were calculated, in a supercell of 48 atoms whose images lie 10.0 Å apart. There, at one mean-value k-point, away from Γ, VASP relaxed ten defect structures with PBEsol, and then, with r²SCAN+rVV10, the best at each charge that the defect held. A relaxation stops, often at its first step in the second functional, once it is predicted to gain under 4 meV more in the first or 8 meV in the second, and that gain is counted. One that runs out of steps may have up to 50 meV left. The size correction (after Kumagai and Oba) uses a static permittivity of 26 to 37 by axis.", "Only the nearest neighbours are listed, so longer bonds may be left out.", "A shallow level's depth isn't the hybrid's own, since the model takes its mass and permittivity from the study in r²SCAN."], "caution": "Some of these results are doubtful; see the notes after them.", "values": {"host_band_gap_eV": 1.04, "stable_charges": [0, -1], "transition_levels": [{"charges": "0/-1", "above_valence_band_eV": 0.0, "below_conduction_band_eV": 1.04, "kind": "shallow acceptor"}]}, "structure": {"cell": {"a": 11.528, "b": 4.121, "c": 4.577}, "sites": [["Sn", "4c", 0.1179, 0.25, 0.1162], ["Se", "4c", 0.3536, 0.25, 0.0145]], "relaxed_in": "r²SCAN+rVV10", "starting_structure": "a calculated one from the Materials Project"}, "ground_state": {"method": "r²SCAN+rVV10", "program": "our DFT code", "energy_above_hull_meV_per_atom": 0, "magnetic_order": "none"}, "notes_on_the_results": {"notes": ["VASP then relaxed the perfect cell and three of the defect's structures in HSE06, on the same lattice but without dispersion forces. The perfect cell's atoms moved by up to 0.02 Å, which gained 0.01 eV, and the defect's structures were given the same moves beforehand. The valence-band top is the perfect cell's highest level, moved by r²SCAN's step from its k-point to the true top, and the gap of 1.0 eV is HSE06's by our DFT code. These values leave out spin–orbit coupling, which narrows the ground state's gap by 0.03 eV.", "With r²SCAN+rVV10, VASP also relaxed the states that are stable or nearly so in a larger supercell, of 96 atoms whose images lie 14.7 Å apart, and corrected them likewise. That changed their energies by 0.00 eV at −1. HSE06 wasn't run in that cell, and its energies at those charges are given the same changes.", "As the Fermi level rises through the gap, the defect's charge goes from 0 to −1. (0/−1) is shallow: no deeper state of its hole was found, and a hydrogen-like model with a calculated band mass of 0.38 free-electron masses binds it by under 0.01 eV. No positive state was found to be stable in the gap (though the crossing (+1/−1) lies only 0.20 eV inside the valence band).", "Counting from the valence-band top, the study from r²SCAN+rVV10's energies, in the same gap, has (0/−1) shallow, under 0.01 eV from the valence-band top by a hydrogen-like model.", "At a charge of −1, it has 3 Se at 2.52 to 2.55 Å, where Sn had 3 Se at 2.76 Å, and lies 0.5 Å off the site.", "At a charge of +1 it can rearrange, but the best such structure that was found misses being stable by 0.41 eV where it comes nearest: it has 4 Se at 2.51 to 2.72 Å, where Sn had 3 Se at 2.76 Å, and lies 0.8 Å off the site, and one Se atom has moved 1.2 Å towards the defect's site.", "In HSE06 some of the charge is in a band at a charge of 0, so that state is left out.", "The defect's own relaxation in HSE06 gained 0.02 eV at +1 and 0.01 eV at −1.", "These further numbers aren't settled. A state at a charge of 0 isn't counted, since some of the charge is in a band. If it is counted, then by HSE06's own states, at +1, 0 and −1, (0/−1) lies 0.11 eV above the valence-band top. The energy of so spread a hole depends on the cell. At its one k-point, the perfect crystal's highest filled level lies 0.09 eV below the valence-band top, and the hole gains up to 0.10 eV by exchange with itself.", "The remaining notes are on the crystal's structure and ground state.", "At its size, the gap in r²SCAN+rVV10 is typically 20 to 40% too narrow, by our tests, and can be under half the real one."]}, "run_times": {"this_property": ["Our DFT code, r²SCAN single point, 2 runs (8 atoms): 13 s (192 k-points) and 19 s (48 k-points) on 4 vCPUs.", "Our DFT code, r²SCAN single point with band energies, 4 runs (8 atoms): from 7 s (96 k-points, bands at 4 k-points) to 11 s (48 k-points, bands at 50 k-points) on 4 vCPUs, summing to 35 s.", "Our DFT code, HSE06 single point with band energies (8 atoms, 72 k-points, bands at 7 k-points): 93 s on 16 vCPUs (AMD EPYC).", "Our DFT code, r²SCAN DFPT Γ-point phonons, permittivity and Born charges with their ground state (8 atoms, 100 k-points, 440-point k-mesh for the density and further k-points of its own for the field's response): 1.7 min on 16 vCPUs (AMD EPYC).", "pydefect, finite-size charge corrections, 12 runs: 2 to 3 s each on 4 vCPUs, summing to 27 s.", "Its runs, timed or not, include those on the perfect crystal, and the semilocal search for the defect's structures."]}}